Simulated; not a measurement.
{"formula": "OsP2", "space_group": "Pnnm", "property": "an insulator's gap by GW with its levels iterated, and r²SCAN's screening held", "method": {"name": "evGW₀, starting from the crystal as relaxed in r²SCAN", "program": "VASP 6.6.1; our DFT code", "as_run": ["evGW₀, by VASP on top of our DFT code's G₀W₀, on the structure that r²SCAN relaxed in our DFT code, without spin–orbit coupling or phonons. The levels in G are iterated, while the orbitals and the screening stay r²SCAN's."], "by_quantity": ["band gap, least direct gap: evGW₀"], "in_general": "The quasiparticle levels are put back into the Green's function until they reproduce themselves, while the orbitals and the screening stay r²SCAN's. That suits s and p semiconductors, and fails where r²SCAN's bands are poor. Spin–orbit coupling and phonons are left out. On nine simple solids it missed measured gaps, with phonons' effect removed, by 0.1 eV on average and 0.4 at worst. Our DFT code calculates the first step and VASP the further cycles. Our own scripts extrapolate the first step in plane waves and k-points, add the cycles' change, and interpolate onto denser bands."}, "notes": ["evGW₀, by VASP on top of our DFT code's G₀W₀, on the structure that r²SCAN relaxed in our DFT code, without spin–orbit coupling or phonons. The levels in G are iterated, while the orbitals and the screening stay r²SCAN's."], "structure": {"cell": {"a": 5.101, "b": 5.909, "c": 2.943}, "sites": [["Os", "2a", 0, 0, 0], ["P", "4g", 0.1633, 0.3729, 0]], "relaxed_in": "r²SCAN", "starting_structure": "a measured one from the Crystallography Open Database"}, "values": {"band_gap_by_evGW₀_in_eV": 1.2, "least_direct_gap_by_evGW₀_in_eV": 1.53}, "notes_on_the_results": {"notes": ["Band gap by evGW₀: 1.20 eV, indirect, from a point near k = (0, 0.37, 0.19) to a point near k = (0, 0, 0.15). The least direct gap is 1.53 eV, at a point near k = (0, 0.23, 0.19). Here k is in the reciprocal axes of the conventional cell.", "Between the two edge states r²SCAN gives a gap of 0.88 eV, one step of GW from it gives 1.18 and evGW₀ gives 1.20.", "One step keeps only the share Z of the correction, 0.78 at the top and 0.78 at the bottom, and iterating the levels restores part of the rest.", "Convergence: the first step is our DFT code's, extrapolated in its k-mesh and basis, with a remainder that is fitted to higher cutoffs in small cells. What the cycles add to it is VASP's, on 32 k-points with the screening cut off at 100 eV. The numerical error is about ±0.10 eV, its largest part from the first step's extrapolations.", "Spin–orbit coupling narrows r²SCAN's gap by 0.03 eV, which isn't included."], "on_the_method": {"caveats": ["The numerical error is about ±0.10 eV, its largest part from the first step's extrapolations."], "uncertainty_of_the_calculation": {"band gap": "0.1 eV"}}}, "run_times": {"this_calculation": ["Our DFT code, G₀W₀@r²SCAN quasiparticle energies with their ground state, 6 runs (6 atoms): from 7 s (6 k-points, 227 bands, 100 eV screening cutoff) to 58 s (6 k-points, 1,637 bands, 400 eV screening cutoff) on 4 vCPUs (Intel Xeon), summing to 2.5 min.", "Our DFT code, r²SCAN single point with band energies, 3 runs (6 atoms, 270 k-points): from 6 s (bands at 2 k-points) to 8 s (bands at 36 k-points) on 4 vCPUs (Intel Xeon), summing to 21 s.", "Our DFT code, r²SCAN+SOC single point with band energies (6 atoms, 168 k-points, with a search for the band edges over many further k-points): 6 s on 16 vCPUs (AMD EPYC)."]}}